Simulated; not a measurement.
{"formula": "YScMg2Au4", "space_group": "R-3m", "property": "relaxed structure and formation energy", "method": {"name": "r²SCAN", "program": "our DFT code", "known_error": "On alloys and other crystals with few anions or none in our tests, it missed measured formation enthalpies by 0.05 eV per atom and volumes by 1.5% on average. Its competing phases and elements may have used any of our builds. Put on one zero, their energies agreed within 0.13 meV per atom in nine of ten, but about one magnetic run in fifty ended in another state."}, "notes": ["A learned potential took the relaxation's first steps, and DFT finished it. No distortion of lower symmetry was looked for, except any that an order of spins or orbitals brings, so the crystal may be unstable against one.", "The values with spin–orbit coupling rest on a further run, with no atom moved. All the others leave it out. In our tests on six compounds, our DFT code and VASP differed by 0.01 eV per atom on average in the coupling's effect on the formation energy.", "The hull is built from a list of measured and predicted phases of these elements, in the same method. Most of those were relaxed by a learned potential and then loosely by DFT, which in a few left the potential's cell as it was.", "In our tests the cohesive energies of 22 transition metals missed by 0.4 eV per atom on average, and a compound carries its elements' errors in proportion.", "The states at the Fermi level are averaged over about 0.1 eV.", "A label such as Au1 counts that element's sites, in the structure's order.", "Our list of phases has no other structure of this formula, so none was compared."], "values": {"formation_energy_eV_per_atom": -0.793, "energy_above_hull_meV_per_atom": 6, "cohesive_energy_eV_per_atom": 3.95, "band_gap_eV": 0.0, "states_at_fermi_level_per_eV_per_atom": 0.46, "unenhanced_sommerfeld_coefficient_mJ_per_K2_per_mol_of_atoms": 1.08, "density_g_per_cm3": 10.35, "volume_Å3_per_atom": 19.46, "magnetic_order": "none", "formation_energy_with_spin_orbit_eV_per_atom": -0.817, "band_gap_with_spin_orbit_eV": 0.0, "states_at_fermi_level_with_spin_orbit_per_eV_per_atom": 0.48, "dimensions_of_bonding": 3, "is_polar": false, "nearest_neighbours_Å": {"Sc–Au": 2.79, "Mg–Au": 2.87, "Y–Au": 2.99}, "neighbours": {"Y": "8 Au (6 at 2.99 and 2 at 3.06 Å) and 6 Mg at 3.43 Å", "Sc": "8 Au (2 at 2.79 and 6 at 2.89 Å) and 6 Mg at 3.35 Å", "Mg": "8 Au (4 at 2.87, 3 at 2.91 and 1 at 3.28 Å), 3 Sc at 3.35 Å and 3 Y at 3.43 Å", "Au1": "4 Mg (1 at 2.87 and 3 at 2.91 Å), 3 Sc at 2.89 Å, 1 Y at 3.06 Å and 6 Au (3 at 3.31 and 3 at 3.32 Å)", "Au2": "1 Sc at 2.79 Å, 4 Mg (3 at 2.87 and 1 at 3.28 Å), 3 Y at 2.99 Å and 3 Au at 3.31 Å"}, "lowest_mixture_of_other_formulas": [{"formula": "ScMgAu2", "space_group": "Fm-3m", "share_of_atoms": 0.5, "formation_energy_eV_per_atom": -0.781, "structure_is_from": "the Materials Project"}, {"formula": "YMgAu2", "space_group": "P6_3/mmc", "share_of_atoms": 0.5, "formation_energy_eV_per_atom": -0.819, "structure_is_from": "OQMD"}], "energy_above_that_mixture_meV_per_atom": 6}, "structure": {"cell": {"a": 4.742, "c": 23.989}, "sites": [["Y", "3a", 0, 0, 0], ["Sc", "3b", 0, 0, 0.5], ["Mg", "6c", 0, 0, 0.2469], ["Au", "6c", 0, 0, 0.1275], ["Au", "6c", 0, 0, 0.3835]], "relaxed_in": "r²SCAN", "before_relaxation": {"source": "a calculated one from the Alexandria database", "space_group": "R-3m", "cell": {"a": 4.801, "c": 23.905}, "sites": [["Y", "3a", 0, 0, 0], ["Sc", "3b", 0, 0, 0.5], ["Mg", "6c", 0, 0, 0.248], ["Au", "6c", 0, 0, 0.1286], ["Au", "6c", 0, 0, 0.3816]]}}, "notes_on_the_results": {"notes": ["The formation energy is relative to hcp Y (ferromagnetic in r²SCAN, unlike the real metal; the moments lower that metal by about 40 meV per Y atom), hcp Sc (ferromagnetic in r²SCAN, unlike the real metal; the moments lower that metal by about 40 meV per Sc atom), hcp Mg and fcc Au.", "No lower state came from starting with parallel or opposed spins."]}, "run_times": {"relaxation_and_ground_state": ["The learned potential PET-MAD, first guess at the structure, which DFT may not use (8 atoms): 16 s on 4 vCPUs (AMD EPYC).", "Our DFT code, r²SCAN single point, 8 runs: from 8 s (8 atoms, 242 k-points, light settings) to 21 s (16 atoms, 121 k-points, spin-polarised, light settings) on 4 vCPUs (AMD EPYC), summing to 1.8 min.", "Our DFT code, r²SCAN single point, 2 runs (16 atoms, 128 k-points, spin-polarised, light settings): 19 to 20 s each on 16 vCPUs (AMD EPYC).", "Our DFT code, r²SCAN relaxation (8 atoms, 256 k-points, 5 steps): 18 s on 4 vCPUs (AMD EPYC).", "Our DFT code, r²SCAN single point with band energies (8 atoms, 338 k-points, bands at 154 k-points): 10 s on 16 vCPUs (AMD EPYC).", "Our DFT code, r²SCAN single point with density of states (8 atoms, 108 k-points, 864-point k-mesh for the density of states): 15 s on 4 vCPUs (AMD EPYC).", "Our DFT code, r²SCAN+SOC single point with density of states (8 atoms, 108 k-points, 864-point k-mesh for the density of states): 17 s on 16 vCPUs (AMD EPYC).", "Together these used 28 vCPU-minutes."]}}